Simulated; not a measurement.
{"formula": "Yb2In3Ga", "space_group": "P3m1", "property": "orbital make-up of the electronic states", "method": {"name": "r²SCAN, with Löwdin's projections of the states", "program": "our DFT code", "known_error": "In our tests on 61 crystals, our DFT code and VASP agreed within 0.05 eV on a centre and 1 point on a share nine times in ten, but another choice of orbitals often changes a share by 10 to 60% of itself, and typically moves a centre by 0.1 eV, or by 0.3 for an early metal's d and 0.7 for a metal's p."}, "notes": ["Our DFT code projects the states on free atoms' orbitals, made orthogonal by Löwdin's method, and our own script averages over energy, so counts and shares are approximate.", "A shell's centre is the mean energy of the middle 80% of its filled states, over all its element's atoms, and its marks are the means around their 10% and 90% points. Its count includes its share of the bonds, so a formally empty shell has one too.", "Energies are from the Fermi level, and states are counted down to −12 eV, or −17 for Yb 5d, In 5s, In 5p, Ga 4s and Ga 4p. A shell may have gaps between its marks, so its centre is a mean and needn't be a level. Weight in a distant band can pull a mark far out, and the centre too.", "Densities of states are of both spins, and are converged to about 5%, except beside narrow peaks and in dips. Those at the Fermi level are averaged over about 0.1 eV, so beside a steep edge they take in its tail.", "The rest of the states lies in shells that aren't named, such as most elements' outer s, or in no orbital, as between the atoms. Most metals' empty p shells aren't projected on, so their neighbours' counts and shares take in part of that weight.", "The d shell of Yb is wide enough to take in part of the neighbours' states, so its weight in the filled states and at the Fermi level can be too high.", "These states are calculated without spin–orbit coupling, which would split In 5p and Yb 4f.", "The remaining notes are on the crystal's structure and ground state.", "r²SCAN binds trivalent Yb too weakly, by about 0.6 eV for each Yb atom beyond its usual error, and divalent YbCl₂ by 0.4, in our tests against measurement. It also puts Yb's filled 4f levels too high, which narrows the gap of a compound of divalent Yb or closes it."], "values": {"filled_shells": {"Yb 5d": {"electrons_per_atom": 1.8, "centre_eV": -3.45, "lower_mark_eV": -7.6, "upper_mark_eV": -0.7}, "Yb 4f": {"electrons_per_atom": 13.8, "centre_eV": -0.31, "lower_mark_eV": -0.4, "upper_mark_eV": -0.2}, "In 5s": {"electrons_per_atom": 0.9, "centre_eV": -6.34, "lower_mark_eV": -8.7, "upper_mark_eV": -3.1}, "In 5p": {"electrons_per_atom": 2.1, "centre_eV": -2.92, "lower_mark_eV": -7.0, "upper_mark_eV": -1.0}, "Ga 4s": {"electrons_per_atom": 1.0, "centre_eV": -6.73, "lower_mark_eV": -8.8, "upper_mark_eV": -3.2}, "Ga 4p": {"electrons_per_atom": 2.1, "centre_eV": -2.86, "lower_mark_eV": -6.6, "upper_mark_eV": -1.0}}, "states_at_the_fermi_level_per_eV_per_atom": 0.3, "mean_states_per_eV_per_atom_in_ranges_from_the_fermi_level": {"−1.5 to 0 eV": 3.37, "−0.3 to 0 eV": null, "0 to 0.3 eV": 0.24, "0 to 1.5 eV": 0.45}, "shares_at_the_fermi_level_percent": {"Yb 4f": 50, "Yb 5d": 23, "In 5p": 15, "Ga 4p": 5, "In 5s": 2, "Ga 4s": 1, "the rest": 4}, "states_at_the_fermi_level_per_eV_per_atom_of_its_element": {"Yb 5d": 0.2, "Yb 4f": 0.44, "In 5s": 0.011, "In 5p": 0.091, "Ga 4s": 0.022, "Ga 4p": 0.096}}, "structure": {"cell": {"a": 4.781, "c": 7.495}, "sites": [["Yb", "1a", 0, 0, 0], ["Yb", "1a", 0, 0, 0.4852], ["In", "1b", "1/3", "2/3", 0.212], ["In", "1b", "1/3", "2/3", 0.7936], ["In", "1c", "2/3", "1/3", 0.6949], ["Ga", "1c", "2/3", "1/3", 0.3001]], "relaxed_in": "r²SCAN", "starting_structure": "a calculated one from the Open Quantum Materials Database"}, "ground_state": {"method": "r²SCAN", "program": "our DFT code", "energy_above_hull_meV_per_atom": 25, "magnetic_order": "none"}, "notes_on_the_results": {"notes": ["No mean is given from −0.3 to 0 eV, since so many states lie near the range's far end that the table's steps of 0.05 eV, with a slight error in the Fermi level, could change it by over a tenth.", "Within 1.5 eV of the Fermi level the density of states, per eV and atom and averaged over about 0.1 eV, is highest (21.93) at −0.30 eV. It stays above half of that from −0.42 to −0.23 eV. Within 1.5 eV of the Fermi level it is lowest (0.20) at −0.70 eV."]}, "run_times": {"this_property": ["Our DFT code, r²SCAN single point with density of states (6 atoms, 405 k-points, 2,304-point k-mesh for the density of states): 57 s on 16 vCPUs (Intel Xeon)."]}}